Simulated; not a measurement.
{"formula": "BeS", "space_group": "R3m", "property": "band gap under pressure", "method": {"name": "r²SCAN, from cells of slightly less and more volume with the shape and atoms relaxed, at 0 K", "program": "dft", "known_error": "In our tests of r²SCAN on nine mostly stiff crystals without moments, the gap's dE/d ln V was on average 1.0 eV from the measured one and its dE/dP 7 meV per GPa, though a soft crystal's error per GPa can be many times that."}, "notes": ["The remaining notes are on the crystal's structure and ground state.", "The gap in r²SCAN is typically 20 to 30% too narrow, by our tests."], "caution": "Some of these results are doubtful; see the notes after them.", "structure": {"cell": {"a": 3.442, "c": 168.762}, "sites": [["Be", "3a", 0, 0, 0], ["Be", "3a", 0, 0, 0.0334], ["Be", "3a", 0, 0, 0.0668], ["Be", "3a", 0, 0, 0.1168], ["Be", "3a", 0, 0, 0.1668], ["Be", "3a", 0, 0, 0.2167], ["Be", "3a", 0, 0, 0.2667], ["Be", "3a", 0, 0, 0.3167], ["Be", "3a", 0, 0, 0.3834], ["Be", "3a", 0, 0, 0.4335], ["Be", "3a", 0, 0, 0.4834], ["Be", "3a", 0, 0, 0.5334], ["Be", "3a", 0, 0, 0.5834], ["Be", "3a", 0, 0, 0.6334], ["Be", "3a", 0, 0, 0.6834], ["Be", "3a", 0, 0, 0.7501], ["Be", "3a", 0, 0, 0.8001], ["Be", "3a", 0, 0, 0.8501], ["Be", "3a", 0, 0, 0.9001], ["Be", "3a", 0, 0, 0.95], ["S", "3a", 0, 0, 0.0125], ["S", "3a", 0, 0, 0.0459], ["S", "3a", 0, 0, 0.0793], ["S", "3a", 0, 0, 0.1293], ["S", "3a", 0, 0, 0.1793], ["S", "3a", 0, 0, 0.2292], ["S", "3a", 0, 0, 0.2792], ["S", "3a", 0, 0, 0.3292], ["S", "3a", 0, 0, 0.396], ["S", "3a", 0, 0, 0.446], ["S", "3a", 0, 0, 0.4959], ["S", "3a", 0, 0, 0.5459], ["S", "3a", 0, 0, 0.5959], ["S", "3a", 0, 0, 0.6458], ["S", "3a", 0, 0, 0.6959], ["S", "3a", 0, 0, 0.7626], ["S", "3a", 0, 0, 0.8126], ["S", "3a", 0, 0, 0.8626], ["S", "3a", 0, 0, 0.9125], ["S", "3a", 0, 0, 0.9625]], "relaxed_in": "r²SCAN", "starting_structure": "a guess, made by putting other elements into another crystal's structure, and relaxing or resizing it with learned potentials"}, "values": {"gap_slope_with_pressure_meV_per_GPa": -22.4, "gap_slope_with_log_volume_eV": 2.18, "least_direct_gap_slope_with_log_volume_eV": 0.74, "hydrostatic_bulk_modulus_GPa": 97.5}, "measured": ["Measured on BeS (F-43m): bulk modulus 105 GPa."], "ground_state": {"method": "r²SCAN", "program": "dft", "energy_above_hull_meV_per_atom": 0, "band_gap_eV": 3.6, "magnetic_order": "none"}, "notes_on_the_results": {"notes": ["With 2% less and more volume (steps of 0.02 in ln V), and the shape and atoms relaxed, the pressure changes by +2.02 and −1.88 GPa, which is a bulk modulus of 97.5 GPa. Each 1% of volume changes a by 0.33% and c by 0.33%.", "The r²SCAN gap changes by −45 meV when squeezed and by +42 meV when stretched, so dE/d ln V is 2.18 eV and dE/dP is −22.4 meV per GPa.", "The least direct gap changes by −16 meV when squeezed and by +14 meV when stretched, so its dE/d ln V is 0.74 eV and its dE/dP is −7.6 meV per GPa.", "A slope of under 1 eV in the volume is within the method's error, so even its sign is unsure."]}, "run_times": {"this_property": ["r²SCAN relaxation in a fixed cell, 5 runs (40 atoms, 121 k-points): from 21 s (1 step) to 41 s (3 steps) on 16 vCPUs, summing to 2.6 min.", "r²SCAN single point with band energies, 3 runs (40 atoms, 49 k-points, bands at 20 k-points): 18 to 21 s each on 16 vCPUs (AMD EPYC), summing to 59 s.", "Together these used 57 vCPU-minutes."]}}